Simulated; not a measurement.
{"formula": "Na2MnTiS4", "space_group": "P2/m", "property": "electric field gradients and quadrupole couplings", "method": {"name": "r²SCAN", "program": "dft", "known_error": "In our tests on 74 crystals, none a known magnet or with a U, 83 quadrupole couplings lay typically 10% from the measured ones, but small ones can be far off, and in four salts with nearly degenerate d orbitals Fe's Mössbauer splittings were mostly 1.6 to 3 times too large."}, "notes": ["The gradients are for atoms at rest. Vzz is the tensor's principal value of largest size. A coupling is the size of eQVzz/h, for the isotope's tabulated quadrupole moment Q (Stone, IAEA, INDC(NDS)-0833, 2021). A site's number counts its element's sites in the structure's order.", "The gradients are those of the magnetic state, whose order, uneven filling of the orbitals or slight distortion can give a site a gradient or an asymmetry that the structure's symmetry forbids. Where it makes a site's atoms differ, the largest is given. An NQR line leaves out the hyperfine field of that order, which would split it.", "The remaining notes are on the crystal's structure and ground state.", "Without a U, r²SCAN can turn an insulating sulfide or selenide with moments into a metal, as r²SCAN did GaV₄S₈ in our tests, though most such metals had no gap in HSE06 either.", "r²SCAN can give a metal moments that are too large, or that the real one lacks, and can choose the wrong order."], "caution": "Some of these results are doubtful; see the notes after them.", "values": {"sites": {"Na1": {"Vzz_1e21_V_per_m2": -0.35, "asymmetry": 0.01, "Vzz_axis": "at 43° to its shortest bond (to S)", "isotope": "23Na", "quadrupole_coupling_size_MHz": 0.892, "highest_NQR_line_MHz": 0.446}, "Na2": {"Vzz_1e21_V_per_m2": -0.48, "asymmetry": 0.41, "Vzz_axis": "at 40° to its shortest bond (to S)", "isotope": "23Na", "quadrupole_coupling_size_MHz": 1.21, "highest_NQR_line_MHz": 0.62}, "Mn": {"Vzz_1e21_V_per_m2": 2.2, "asymmetry": 0.03, "isotope": "55Mn", "quadrupole_coupling_size_MHz": 17.5, "highest_NQR_line_MHz": 5.26}, "Ti": {"Vzz_1e21_V_per_m2": 0.9, "asymmetry": 0.88, "isotope": "49Ti", "quadrupole_coupling_size_MHz": 5.35, "highest_NQR_line_MHz": 1.05}, "S1": {"Vzz_1e21_V_per_m2": -1.11, "asymmetry": 0.19, "isotope": "33S", "quadrupole_coupling_size_MHz": 1.86, "highest_NQR_line_MHz": 0.937}, "S2": {"Vzz_1e21_V_per_m2": -1.77, "asymmetry": 0.63, "isotope": "33S", "quadrupole_coupling_size_MHz": 2.98, "highest_NQR_line_MHz": 1.58}}}, "structure": {"cell": {"a": 6.424, "b": 3.599, "c": 6.85, "beta": 108.45}, "sites": [["Na", "1a", 0, 0, 0], ["Na", "1e", 0.5, 0.5, 0], ["Mn", "1f", 0, 0.5, 0.5], ["Ti", "1g", 0.5, 0, 0.5], ["S", "2m", 0.243, 0, 0.7043], ["S", "2n", 0.2763, 0.5, 0.2863]], "relaxed_in": "r²SCAN", "starting_structure": "a calculated one, made by putting other elements into a structure from the Materials Project or the Crystallography Open Database and relaxing it with the learned potential PET-OMat"}, "ground_state": {"method": "r²SCAN", "program": "dft", "energy_above_hull_meV_per_atom": 8, "magnetic_order": "ferromagnetic", "kind_of_order_is_decided_in_this_method": false}, "notes_on_the_results": {"notes": ["At Mn, Ti, S1 and S2, a coarser mesh of k-points may change the gradient by up to a quarter, or by 0.04 × 10²¹ V/m² where it is small.", "Where the asymmetry is near 1, Vzz's sign and axis say little.", "The remaining notes are on the crystal's structure and ground state.", "The magnetic order is undecided, since the lowest states are too close to rank with confidence."]}, "run_times": {"this_property": ["r²SCAN single point with electric field gradients, 2 runs (8 atoms, spin-polarised): 58 s (1,232 k-points) and 2.4 min (2,640 k-points) on 16 vCPUs (Intel Xeon)."]}}